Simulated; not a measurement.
{"formula": "HfTi2TaN4", "space_group": "P2/m", "property": "plasma frequency and Fermi velocity", "method": {"name": "r²SCAN", "program": "The DFT code and BoltzTraP2 26.3.1", "known_error": "In our tests on 28 metals, its plasma frequencies missed the measured ones by 13% in the median and were mostly too high, most of all in the magnets Fe and FeSn, at 1.7 and 2.6 times the measured."}, "notes": ["BoltzTraP2 interpolated the bands from 1744 irreducible k-points. The sums over the Fermi surface are at 300 K, without spin–orbit coupling. The plasma frequency is Drude's, unscreened. All electrons are taken to have one mean free path λ, which isn't calculated. Correlations that make electrons heavier are left out."], "structure": {"cell": {"a": 5.327, "b": 3.083, "c": 5.34, "beta": 109.56}, "sites": [["Hf", "1a", 0, 0, 0], ["Ti", "1e", 0.5, 0.5, 0], ["Ti", "1g", 0.5, 0, 0.5], ["Ta", "1f", 0, 0.5, 0.5], ["N", "2m", 0.2578, 0, 0.7498], ["N", "2n", 0.2588, 0.5, 0.2554]], "relaxed_in": "r²SCAN", "starting_structure": "a calculated one from the Alexandria database"}, "values": {"plasma_frequency_eV": 7.62, "rms_fermi_velocity_1e5_m_per_s": 7.51, "resistivity_times_mean_free_path_1e-16_ohm_m2": 6.63, "lowest_plasma_frequency_eV": 7.21, "highest_plasma_frequency_eV": 7.85, "resistivity_times_mean_free_path_along_best_axis_1e-16_ohm_m2": 6.24, "resistivity_times_mean_free_path_along_worst_axis_1e-16_ohm_m2": 7.35}, "ground_state": {"method": "r²SCAN", "program": "dft", "energy_above_hull_meV_per_atom": 101, "magnetic_order": "none"}, "notes_on_the_results": {"notes": ["The plasma frequency is 7.85 eV along b, 7.79 at 8° from a and 7.21 at 8° from the normal to the ab plane, with a root mean square of 7.62. On their own k-mesh, these sums have 0.41 states per eV and atom at the Fermi level.", "The resistivity times λ is 6.24 × 10⁻¹⁶ Ω m² along b, 6.40 at 11° from a and 7.35 at 11° from the normal to the ab plane, with a harmonic mean of 6.63."]}, "run_times": {"this_property": ["r²SCAN single point with band energies, 5 runs (8 atoms, 540 k-points): from 6 s (bands at 241 k-points) to 33 s (bands at 1,744 k-points) on 16 vCPUs, summing to 79 s.", "BoltzTraP2, band interpolation and Boltzmann transport, 3 runs (8 atoms, 6 bands): from 14 s (660 irreducible k-points) to 24 s (1,744 irreducible k-points) on 4 vCPUs (Intel Xeon), summing to 53 s.", "Together these used 25 vCPU-minutes."]}}